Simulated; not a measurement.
{"formula": "Hf2Zr3TaN6", "space_group": "C2/m", "property": "relaxed structure and formation energy", "method": {"name": "r²SCAN", "program": "dft", "known_error": "On compounds other than oxides and halides in our tests, it missed measured formation enthalpies by 0.06 eV per atom and volumes by 1.6% on average. Its competing phases and elements may have used any of our builds. Put on one zero, their energies agreed within 0.13 meV per atom in nine of ten, but about one magnetic run in fifty ended in another state."}, "notes": ["A learned potential took the relaxation's first steps, and DFT finished it. No distortion of lower symmetry was looked for, except any that an order of spins or orbitals brings, so the crystal may be unstable against one.", "The values with spin–orbit coupling rest on a further run, with no atom moved. All the others leave it out.", "The hull is built from a list of measured and predicted phases of these elements, in the same method. Most of those were relaxed by a learned potential and then loosely by DFT, which in a few left the potential's cell as it was.", "In our tests the cohesive energies of 22 transition metals missed by 0.4 eV per atom on average, and a compound carries its elements' errors in proportion.", "The states at the Fermi level are averaged over about 0.1 eV.", "A label such as Zr1 counts that element's sites, in the structure's order.", "The formation energy is relative to hcp Hf, ω-Zr (lower in r²SCAN than its usual form), bcc Ta and N₂ molecules.", "Our list of phases has no other structure of this formula, so none was compared."], "values": {"formation_energy_eV_per_atom": -1.773, "energy_above_hull_meV_per_atom": 92, "cohesive_energy_eV_per_atom": 7.31, "band_gap_eV": 0.0, "states_at_fermi_level_per_eV_per_atom": 0.36, "unenhanced_sommerfeld_coefficient_mJ_per_K2_per_mol_of_atoms": 0.84, "density_g_per_cm3": 10.65, "volume_Å3_per_atom": 11.64, "magnetic_order": "none", "formation_energy_with_spin_orbit_eV_per_atom": -1.769, "band_gap_with_spin_orbit_eV": 0.0, "states_at_fermi_level_with_spin_orbit_per_eV_per_atom": 0.35, "dimensions_of_bonding": 3, "is_polar": false, "nearest_neighbours_Å": {"Hf–N": 2.23, "Ta–N": 2.24, "Zr–N": 2.29}, "neighbours": {"Hf": "6 N at 2.23 Å, 3 Hf (1 at 3.19 and 2 at 3.21 Å), 3 Ta (2 at 3.20 and 1 at 3.21 Å) and 6 Zr (2 at 3.20, 2 at 3.21 and 2 at 3.22 Å) [HfN₆ octahedron]", "Zr1": "6 N (2 at 2.29 and 4 at 2.31 Å), 6 Zr (4 at 3.19 and 2 at 3.23 Å), 4 Hf at 3.20 Å and 2 Ta at 3.21 Å [ZrN₆ octahedron]", "Zr2": "6 N (2 at 2.29, 2 at 2.30 and 2 at 2.31 Å), 6 Zr at 3.16 to 3.23 Å, 2 Ta at 3.20 Å and 4 Hf (2 at 3.21 and 2 at 3.22 Å) [ZrN₆ octahedron]", "Ta": "6 N at 2.24 Å, 6 Zr (4 at 3.20 and 2 at 3.21 Å) and 6 Hf (4 at 3.20 and 2 at 3.21 Å) [TaN₆ octahedron]", "N1": "2 Hf at 2.23 Å, 1 Ta at 2.24 Å and 3 Zr at 2.29 Å", "N2": "2 Hf at 2.23 Å, 1 Ta at 2.24 Å and 3 Zr (1 at 2.30 and 2 at 2.31 Å)"}, "lowest_mixture_of_other_formulas": [{"formula": "HfZrN2", "space_group": "P6_3/mmc", "share_of_atoms": 0.667, "formation_energy_eV_per_atom": -1.97, "structure_is_from": "Alexandria"}, {"formula": "TaN", "space_group": "P-62m", "share_of_atoms": 0.167, "formation_energy_eV_per_atom": -1.359, "structure_is_from": "the Materials Project"}, {"formula": "ZrN", "space_group": "P6_3/mmc", "share_of_atoms": 0.167, "formation_energy_eV_per_atom": -1.953, "structure_is_from": "our own calculations"}], "energy_above_that_mixture_meV_per_atom": 92}, "structure": {"cell": {"a": 5.545, "b": 9.614, "c": 5.554, "beta": 109.39}, "sites": [["Hf", "4g", 0, 0.1659, 0], ["Zr", "2c", 0, 0, 0.5], ["Zr", "4h", 0, 0.3356, 0.5], ["Ta", "2b", 0, 0.5, 0], ["N", "4i", 0.2458, 0, 0.2396], ["N", "8j", 0.2464, 0.3326, 0.2391]], "relaxed_in": "r²SCAN", "before_relaxation": {"source": "a calculated one from the Alexandria database", "space_group": "C2/m", "cell": {"a": 5.569, "b": 9.645, "c": 5.601, "beta": 109.51}, "sites": [["Hf", "4g", 0, 0.1663, 0], ["Zr", "2c", 0, 0, 0.5], ["Zr", "4h", 0, 0.3344, 0.5], ["Ta", "2b", 0, 0.5, 0], ["N", "4i", 0.2458, 0, 0.237], ["N", "8j", 0.245, 0.3335, 0.2356]]}}, "notes_on_the_results": {"notes": ["Through its 6 N, Hf shares edges with 3 Hf, 6 Zr and 3 Ta, and corners with 6 Zr. Through its 6 N, each Zr shares edges with 4 Hf, 6 Zr and 2 Ta, and corners with 4 Hf and 2 Ta. Through its 6 N, Ta shares edges with 6 Hf and 6 Zr, and corners with 6 Zr.", "The ZrN in the mixture lies 16 meV per atom below a measured form, which is in space group Fm-3m (COD 1538058).", "No lower state came from starting with parallel spins."]}, "run_times": {"relaxation_and_ground_state": ["The learned potential PET-MAD, first guess at the structure, which DFT may not use (12 atoms): 10 s on 4 vCPUs (AMD EPYC).", "r²SCAN single point, 2 runs (12 atoms): 15 s (4×4×4 k-mesh, spin-polarised) and 18 s (252 k-points, light settings) on 4 vCPUs (Intel Xeon).", "r²SCAN single point, 3 runs (12 atoms): from 8 s to 26 s (both of those: 252 k-points, spin-polarised, light settings) on 16 vCPUs (Intel Xeon), summing to 51 s.", "r²SCAN relaxation, 2 runs (12 atoms): 23 s (256 k-points, 5 steps) and 36 s (600 k-points, 4 steps) on 16 vCPUs (Intel Xeon).", "r²SCAN single point with band energies (12 atoms, 288 k-points, bands at 452 k-points): 22 s on 16 vCPUs (Intel Xeon).", "r²SCAN single point with density of states (12 atoms, 135 k-points, 1,080-point k-mesh for the density of states): 18 s on 16 vCPUs (Intel Xeon).", "r²SCAN+SOC single point with density of states (12 atoms, 135 k-points, 1,080-point k-mesh for the density of states): 69 s on 16 vCPUs (Intel Xeon).", "Together these used 61 vCPU-minutes."]}}